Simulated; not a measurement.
{"formula": "ZnAl2S4", "space_group": "P-42m", "property": "relaxed structure and formation energy", "method": {"name": "r²SCAN", "program": "dft", "known_error": "On compounds other than oxides and halides in our tests, it missed measured formation enthalpies by 0.06 eV per atom and volumes by 1.6% on average. Its competing phases and elements may have used any of our builds. Put on one zero, their energies agreed within 0.13 meV per atom in nine of ten, but about one magnetic run in fifty ended in another state."}, "notes": ["A learned potential took the relaxation's first steps, and DFT finished it. No distortion of lower symmetry was looked for, except any that an order of spins or orbitals brings, so the crystal may be unstable against one.", "The hull is built from a list of measured and predicted phases of these elements, in the same method. Most of those were relaxed by a learned potential and then loosely by DFT, which in a few left the potential's cell as it was.", "The formation energy is relative to hcp Zn, fcc Al and orthorhombic S₈.", "The gap in r²SCAN is typically 20 to 30% too narrow, by our tests."], "values": {"formation_energy_eV_per_atom": -1.188, "energy_above_hull_meV_per_atom": 16, "cohesive_energy_eV_per_atom": 4.11, "band_gap_eV": 3.49, "gap_is_direct": false, "least_direct_gap_eV": 3.52, "density_g_per_cm3": 2.85, "volume_Å3_per_atom": 20.58, "magnetic_order": "none", "dimensions_of_bonding": 3, "is_polar": false, "nearest_neighbours_Å": {"Al–S": 2.27, "Zn–S": 2.34}, "neighbours": {"Zn": "4 S at 2.34 Å [ZnS₄ tetrahedron]", "Al": "4 S at 2.27 Å [AlS₄ tetrahedron, angles 107 to 114°]", "S": "2 Al at 2.27 Å and 1 Zn at 2.34 Å"}, "shortest_distances_of_other_pairs_Å": {"Al–Al": 3.66, "Zn–Al": 3.73}, "lowest_mixture_of_other_formulas": [{"formula": "Zn2Al2S5", "space_group": "P2_1", "share_of_atoms": 0.643, "formation_energy_eV_per_atom": -1.14, "structure_is_from": "the Materials Project"}, {"formula": "Al2S3", "space_group": "I4_1/amd", "share_of_atoms": 0.357, "formation_energy_eV_per_atom": -1.244, "structure_is_from": "the Materials Project"}], "energy_above_that_mixture_meV_per_atom": -11}, "measured": ["Measured on ZnAl2S4 (layered hexagonal): band gap 4.36 eV.", "Measured on Al2ZnS4 (Fd-3m): band gap 3.5 eV (single crystal, 300 K, optical absorption edge).", "Measured on ZnAl2S4 (wurtzite, P63mc): density 2.727 g/cm³ (calculated from lattice parameters).", "Measured on ZnAl2S4 (wurtzite, P63mc): density 2.65 g/cm³.", "Measured on ZnAl2S4 (β', P63mc): density 2.63 g/cm³ (298 K).", "Measured on Al2ZnS4 (Fd-3m): volume 17.88 Å³/atom (diffraction)."], "structure": {"cell": {"a": 5.178, "c": 5.374}, "sites": [["Zn", "1a", 0, 0, 0], ["Al", "2f", 0.5, 0, 0.5], ["S", "4n", 0.2607, 0.2607, 0.2507]], "relaxed_in": "r²SCAN", "before_relaxation": {"source": "a calculated one from the Alexandria database", "space_group": "P-42m", "cell": {"a": 5.202, "c": 5.438}, "sites": [["Zn", "1a", 0, 0, 0], ["Al", "2f", 0.5, 0, 0.5], ["S", "4n", 0.2619, 0.2619, 0.2511]]}}, "notes_on_the_results": {"notes": ["Through its 4 S, Zn shares corners with 8 Al. Through its 4 S, Al shares corners with 4 Zn and 4 Al (Al–S–Al 108°).", "The crystal lies 16 meV per atom above another structure of this formula, a measured one (COD 2310489) in space group Fd-3m. That structure has a formation energy of −1.204 eV per atom and 18.0 Å³ per atom, and is listed with 14 atoms in its primitive cell. On its own mesh of k-points, that structure's gap is 2.9 eV in r²SCAN.", "No moments survive from a start with parallel spins.", "The band gap is indirect, from A to Γ. The least direct gap lies at Γ."]}, "run_times": {"relaxation_and_ground_state": ["The learned potential PET-MAD, first guess at the structure, which DFT may not use (7 atoms): 15 s on 4 vCPUs (AMD EPYC).", "r²SCAN single point, 2 runs (7 atoms): 8 s (5×5×5 k-mesh, spin-polarised) and 9 s (250 k-points) on 4 vCPUs.", "r²SCAN relaxation (7 atoms, 5×5×5 k-mesh, 5 steps): 6 s on 4 vCPUs (AMD EPYC).", "r²SCAN single point with band energies, 4 runs (7 atoms, 5×5×5 k-mesh): from 8 s (bands at 6 k-points) to 17 s (bands at 61 k-points) on 4 vCPUs (Intel Xeon), summing to 45 s.", "Together these used 5.5 vCPU-minutes."]}}